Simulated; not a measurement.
{"what": "The passage of one In atom through monolayer 1H-WSe₂ with one W vacancy.", "series": ["Metals through monolayer 1H-WSe₂ with one W vacancy (the metal changes)", "In through openings in monolayer 1H-WSe₂ (the opening changes)", "In through sheets with one metal vacancy (the sheet changes)"], "method": "Plane-wave PAW DFT in our DFT code, with a smooth cutoff about 450 eV, Gaussian smearing of 0.01 eV, a dipole correction and a search for lower electronic states at each minimum and top. Structures, and every value that names no other method, are from r²SCAN+rVV10 on Γ alone, at its own lattice constant. The values of HSE06+rVV10, rev-vdW-DF2, RPBE are single points at those structures, and not their own minima or saddles. HSE06's rVV10 has our DFT code's own fitted damping. RPBE has no dispersion. Each value under energies includes the change that r²SCAN+rVV10 gave on a Γ-centred 3×3 k-mesh. The periodic cell is neutral, with one guest, and the sheet free-standing, with no substrate, metal film or field. Energies are static, with no zero-point or thermal terms, and with collinear spin and no spin–orbit coupling.", "search": "The learned potential PET-MAD-S 1.6 proposed the structures: it dropped the atom on up to ten spots of each face (or of one, where they're alike) and put it at 16 random places in the sheet, all within 2.5 Å of the defect's middle, and relaxed 2 ways through, of which 1 had its minima relaxed in DFT. The minima and tops given here were then relaxed in r²SCAN+rVV10, with every atom free and the cell fixed, the tops by a climbing elastic band. The atom was also dropped into the widest channel in r²SCAN+rVV10 itself. The path is the lowest over all those hops, which may be joined through copies by symmetry. Hops that looked far lower than the highest weren't climbed. No path was tried on which the atom stays behind in place of one of the sheet's, so a lower route may exist.", "lab_check": "The barriers are unchecked, as we found no measured one for a metal's passage through a known opening. Against related measurements, mostly on supported sheets or bulk crystals, r²SCAN+rVV10 missed two of our marks. Taking a top under the free atom's energy plus 0.3 eV as passable, it gave 4 of 5 reported outcomes (3 of them inferred with DFT's help), but not the only one that was blocked, Au at bilayer silica. For K on graphene it gave a binding 46% (0.46 eV) stronger, and a height just over 7% lower, than those on graphite, against marks of 25% and 7%. It met our marks on 6 bond lengths in graphene's holes (1.2% off on average; 4 are EXAFS fits of N-doped carbon powders) and on adatoms' sites and magnetism (5 of 6 right, but not Co's site).", "known_errors": "The search can miss a lower path or minimum. A second one, with other random starts and twice the effort, moved 5 of 58 random cases' barriers by over 0.1 eV: one down by 0.4 eV (53%), and four up by 8 to 14%. Another learned potential led DFT to a barrier over 0.1 eV lower in 2 of 27 (by 4 to 5%), and to such a deeper minimum in 1 of 28 (by 7% of its binding). Cells about twice as large moved 10 barriers by 0.05 eV on average (1.5% of their mean, but 45% of the smallest), and their binding energies by up to 7%, though the cases that depend most on the k-mesh weren't among them. In 4 cases VASP, on the same structures, differed by up to 0.02 eV in the barrier (at most 8%) and up to 0.13 eV in the binding energy (29% of that one).", "definitions": "A minimum counts if the guest has pulled none of the sheet's atoms from its place and lies within 3.3 Å of the defect's axis, or else only where no other was found. A landing is the lowest such one that an atom dropped from that side relaxed into, which can lie within the sheet, or at which the proposed paths stopped at over 2.2 Å from the middle on that side, if the way from there has the same top. A barrier is the path's top over that landing, so it leaves out the energy to get away again afterwards. The binding energy is the free atom's and the empty sheet's, less that of the deepest minimum that counts, which needn't lie on the path. A height is over the sheet's middle plane, as that lies about the atom. The solid metal is tetragonal In.", "empty_sheet": {"cell": "W26Se54", "unstrained_lattice_constant_A": 3.299, "faces_are_alike": false, "widest_straight_channel_radius_to_the_nuclei_A": 1.87, "cell_moment_muB": {"r²SCAN+rVV10": 0.0, "HSE06+rVV10": 0.0, "rev-vdW-DF2": 0.0, "RPBE": 0.0}, "highest_filled_and_lowest_empty_level_from_the_upper_vacuum_eV": {"r²SCAN+rVV10": [-5.15, -4.73], "HSE06+rVV10": [-5.41, -4.64]}, "about": "This is the lowest form that was found from starts near the plain cut. One whose atoms have hopped to other sites could be lower.", "largest_move_as_the_opening_relaxed_A": 0.28}, "free_atom_moment_muB": {"r²SCAN+rVV10": 1.0, "HSE06+rVV10": 1.0, "rev-vdW-DF2": 1.0, "RPBE": 1.0}, "outcome": "A trap lies on the path, out of which the atom has to climb about 1.8 eV in r²SCAN+rVV10, more than the barrier from above. On the way from below the atom meets a trap, out of which it has to climb about 1.8 eV in r²SCAN+rVV10, more than the barrier from that side. In r²SCAN+rVV10 the opening holds the atom 3.4 eV more tightly than the perfect sheet does, so getting away costs more than passing.", "energies": {"barrier_from_above_eV": {"r²SCAN+rVV10": 0.19, "HSE06+rVV10": 0.08, "rev-vdW-DF2": 0.32, "RPBE": 0.46}, "barrier_from_below_eV": {"r²SCAN+rVV10": 0.19, "HSE06+rVV10": 0.08, "rev-vdW-DF2": 0.32, "RPBE": 0.46}, "binding_energy_eV": {"r²SCAN+rVV10": 4.36, "HSE06+rVV10": 4.97, "rev-vdW-DF2": 3.49, "RPBE": 2.74}, "top_over_the_free_atom_eV": {"r²SCAN+rVV10": -2.51, "HSE06+rVV10": -2.79, "rev-vdW-DF2": -2.14, "RPBE": -1.43}, "top_over_the_deepest_minimum_eV": {"r²SCAN+rVV10": 1.84, "HSE06+rVV10": 2.18, "rev-vdW-DF2": 1.35, "RPBE": 1.32}, "deepest_minimum_over_the_solid_metal_eV": {"r²SCAN+rVV10": -1.71}, "top_over_the_solid_metal_eV": {"r²SCAN+rVV10": 0.13}, "deepest_minimum_over_an_adatom_on_the_perfect_sheet_eV": {"r²SCAN+rVV10": -3.44, "HSE06+rVV10": -4.05, "rev-vdW-DF2": -2.56, "RPBE": -2.35}, "top_over_an_adatom_on_the_perfect_sheet_eV": {"r²SCAN+rVV10": -1.6, "HSE06+rVV10": -1.87, "rev-vdW-DF2": -1.21, "RPBE": -1.04}}, "agreement": {"barrier_from_above": "The 4 functionals span 0.38 eV (200% of r²SCAN+rVV10's value), and agree on the sign.", "binding_energy": "The 4 functionals span 2.23 eV (51% of r²SCAN+rVV10's value), and agree on the sign.", "top_over_the_free_atom": "The 4 functionals span 1.36 eV (54% of r²SCAN+rVV10's value), and agree on the sign."}, "landing_from_above": {"height_A": 3.66, "nearest_neighbours_A": {"Se": [2.86, 2.86, 2.94]}, "guest_hirshfeld_moment_muB": 0.01, "guest_bader_charge_e": 0.63, "largest_move_of_a_sheet_atom_A": 0.47, "cell_moment_muB": {"r²SCAN+rVV10": 1.0, "HSE06+rVV10": 1.0, "rev-vdW-DF2": 1.0, "RPBE": 1.0}, "highest_filled_and_lowest_empty_level_from_the_upper_vacuum_eV": {"r²SCAN+rVV10": [-4.87, -4.49], "HSE06+rVV10": [-5.09, -4.37]}}, "landing_from_below": {"height_A": -3.66, "nearest_neighbours_A": {"Se": [2.86, 2.86, 2.94]}, "guest_hirshfeld_moment_muB": 0.01, "guest_bader_charge_e": 0.63, "largest_move_of_a_sheet_atom_A": 0.61, "cell_moment_muB": {"r²SCAN+rVV10": 1.0, "HSE06+rVV10": 1.0, "rev-vdW-DF2": 1.0, "RPBE": 1.0}, "highest_filled_and_lowest_empty_level_from_the_upper_vacuum_eV": {"r²SCAN+rVV10": [-5.05, -4.67], "HSE06+rVV10": [-5.29, -4.56]}}, "deepest_minimum": {"height_A": -0.0, "nearest_neighbours_A": {"Se": [2.68, 2.68, 2.68, 2.69, 2.69, 2.69]}, "guest_hirshfeld_moment_muB": 0.09, "guest_bader_charge_e": 1.2, "largest_move_of_a_sheet_atom_A": 0.41, "cell_moment_muB": {"r²SCAN+rVV10": 3.0, "HSE06+rVV10": 3.0, "rev-vdW-DF2": 3.0, "RPBE": 3.0}, "highest_filled_and_lowest_empty_level_from_the_upper_vacuum_eV": {"r²SCAN+rVV10": [-5.16, -4.58], "HSE06+rVV10": [-5.4, -4.44]}}, "top_of_the_path": {"height_A": 2.51, "nearest_neighbours_A": {"Se": [2.54, 2.54, 2.54]}, "guest_hirshfeld_moment_muB": 0.18, "guest_bader_charge_e": 0.8, "largest_move_of_a_sheet_atom_A": 0.73, "cell_moment_muB": {"r²SCAN+rVV10": 1.0, "HSE06+rVV10": 1.0, "rev-vdW-DF2": 1.0, "RPBE": 1.0}, "highest_filled_and_lowest_empty_level_from_the_upper_vacuum_eV": {"r²SCAN+rVV10": [-4.84, -4.52], "HSE06+rVV10": [-5.09, -4.47]}, "energy_of_bending_the_sheet_alone_eV": 1.26}, "path": {"about": "From above to below, in r²SCAN+rVV10, without the finer mesh. Energies count from the landing from above, and the images' include the smearing's entropy.", "steps": [{"minimum_eV": 0.0, "height_A": 3.66, "nearest_neighbours_A": {"Se": [2.86, 2.86, 2.94]}}, {"hop": "climbed", "top_eV": 0.18, "images_height_A": [3.66, 3.23, 2.51, 1.61, 0.78, 0.28, -0.0], "images_eV": [0.0, 0.1, 0.18, -0.26, -1.03, -1.51, -1.64], "images_cell_moment_muB": [1.0, 1.0, 1.0, 3.0, 3.0, 3.0, 3.0]}, {"minimum_eV": -1.64, "height_A": -0.0, "nearest_neighbours_A": {"Se": [2.68, 2.68, 2.68, 2.69, 2.69, 2.69]}}, {"hop": "climbed", "top_eV": 0.18, "images_height_A": [-0.0, -0.28, -0.89, -1.58, -2.51, -3.22, -3.66], "images_eV": [-1.64, -1.51, -0.92, -0.28, 0.18, 0.1, 0.0], "images_cell_moment_muB": [3.0, 3.0, 3.0, 3.0, 1.0, 1.0, 1.0]}, {"minimum_eV": 0.0, "height_A": -3.66, "nearest_neighbours_A": {"Se": [2.86, 2.86, 2.94]}}], "crosses_this_far_from_the_axis_A": 0.0}, "structures": {"about": "Cartesian positions in Å, from r²SCAN+rVV10, of the guest and of 24 of the sheet's atoms about its way.", "cell": [[14.846, 8.572, 0.0], [-14.846, 8.572, 0.0], [0.0, 0.0, 17.0]], "empty": ["W 3.34 -0.06 0.00", "Se 4.99 -0.98 1.66", "Se 5.00 -0.96 -1.69", "Se -3.28 1.87 1.69", "Se -3.23 1.89 -1.60", "Se 1.62 -0.92 1.52", "Se 1.77 -1.02 -1.77", "W -1.61 2.90 0.11", "Se 0.00 2.09 1.87", "Se 0.00 1.78 -1.42", "Se -1.64 4.77 -1.61", "W 1.61 2.90 0.11", "Se 3.28 1.87 1.69", "Se 3.23 1.90 -1.60", "Se 1.64 4.77 -1.61", "W -1.73 -2.85 -0.11", "Se 0.00 -3.72 1.54", "Se 0.00 -3.79 -1.74", "W 1.73 -2.85 -0.12", "Se 3.31 -3.81 1.62", "Se -3.31 -3.81 1.62", "W -3.34 -0.06 0.00", "Se -1.63 -0.92 1.52", "Se -1.76 -1.02 -1.76"], "landing_from_above": ["In 0.07 -0.04 3.71", "W 3.37 -0.06 -0.13", "Se 4.97 -0.98 1.59", "Se 5.04 -0.98 -1.76", "Se -3.33 1.92 1.77", "Se -3.24 1.87 -1.55", "Se 1.59 -0.92 1.36", "Se 1.84 -1.06 -1.87", "W -1.67 2.91 0.14", "Se 0.00 2.16 1.89", "Se 0.01 1.78 -1.37", "Se -1.64 4.74 -1.61", "W 1.61 2.94 0.04", "Se 3.27 1.84 1.60", "Se 3.23 1.91 -1.68", "Se 1.64 4.80 -1.65", "W -1.74 -2.87 0.04", "Se 0.04 -3.75 1.60", "Se -0.04 -3.76 -1.68", "W 1.74 -2.88 -0.13", "Se 3.33 -3.82 1.59", "Se -3.35 -3.87 1.70", "W -3.35 -0.01 0.14", "Se -1.87 -1.08 1.89", "Se -1.54 -0.90 -1.37"], "landing_from_below": ["In -0.07 -0.04 -3.71", "W 3.35 -0.01 -0.14", "Se 4.93 -0.95 1.61", "Se 5.05 -0.99 -1.73", "Se -3.23 1.91 1.68", "Se -3.27 1.84 -1.60", "Se 1.54 -0.90 1.37", "Se 1.87 -1.09 -1.89", "W -1.61 2.94 -0.04", "Se -0.01 1.79 1.37", "Se 0.00 2.17 -1.89", "Se -1.68 4.84 -1.70", "W 1.67 2.91 -0.14", "Se 3.24 1.87 1.55", "Se 3.33 1.92 -1.77", "Se 1.67 4.86 -1.73", "W -1.74 -2.88 0.13", "Se 0.04 -3.76 1.68", "Se -0.04 -3.75 -1.60", "W 1.74 -2.87 -0.04", "Se 3.33 -3.82 1.65", "Se -3.37 -3.88 1.76", "W -3.37 -0.07 0.13", "Se -1.84 -1.06 1.87", "Se -1.59 -0.92 -1.36"], "deepest_minimum": ["In 0.00 0.00 0.00", "W 3.44 -0.04 0.00", "Se 5.03 -0.98 1.69", "Se 5.03 -0.98 -1.69", "Se -3.29 1.90 1.64", "Se -3.28 1.90 -1.64", "Se 1.81 -1.04 1.69", "Se 1.81 -1.04 -1.69", "W -1.68 3.00 0.00", "Se 0.00 2.09 1.69", "Se 0.00 2.09 -1.69", "Se -1.66 4.84 -1.69", "W 1.68 3.00 0.00", "Se 3.29 1.90 1.64", "Se 3.28 1.90 -1.64", "Se 1.66 4.84 -1.69", "W -1.76 -2.96 0.00", "Se 0.00 -3.79 1.64", "Se 0.00 -3.79 -1.64", "W 1.76 -2.96 0.00", "Se 3.36 -3.86 1.69", "Se -3.36 -3.86 1.69", "W -3.44 -0.04 0.00", "Se -1.81 -1.04 1.69", "Se -1.81 -1.04 -1.69"], "top_of_the_path": ["In 0.01 0.00 2.73", "W 3.42 -0.05 0.05", "Se 5.10 -0.99 1.66", "Se 4.96 -0.96 -1.70", "Se -3.36 1.94 1.75", "Se -3.25 1.87 -1.57", "Se 2.09 -1.21 1.91", "Se 1.66 -0.96 -1.45", "W -1.70 2.94 0.13", "Se -0.01 2.42 1.99", "Se 0.00 1.78 -1.30", "Se -1.64 4.73 -1.65", "W 1.65 2.96 0.09", "Se 3.31 1.90 1.69", "Se 3.22 1.87 -1.60", "Se 1.64 4.76 -1.67", "W -1.74 -2.91 0.09", "Se 0.01 -3.82 1.69", "Se -0.01 -3.73 -1.60", "W 1.75 -2.94 0.05", "Se 3.41 -3.93 1.66", "Se -3.40 -3.92 1.68", "W -3.40 0.00 0.13", "Se -2.10 -1.20 1.99", "Se -1.54 -0.89 -1.30"]}, "run_times": ["relaxation with r²SCAN+rVV10 in our DFT code (3 atoms): 8 s on 8 vCPUs (AMD EPYC).", "starting structures, relaxed by the learned potential PET-MAD-S 1.6 (80 atoms): 45 s on 4 vCPUs (AMD EPYC).", "r²SCAN+rVV10 relaxations in our DFT code, with searches for lower electronic states, 29 runs (80 to 81 atoms): 159 to 1,409 s each on 16 vCPUs (AMD EPYC).", "a search for resting places and paths, by the learned potential PET-MAD-S 1.6 (81 atoms): 590 s on 8 vCPUs (AMD EPYC).", "r²SCAN+rVV10 climbing elastic band in our DFT code, with a search for lower electronic states at its top, 2 runs (81 atoms): 1,319 to 1,425 s each on 16 vCPUs (AMD EPYC).", "single points in our DFT code, with searches for lower electronic states, by r²SCAN+rVV10, rev-vdW-DF2, RPBE, 6 runs (1 to 81 atoms): 237 to 2,035 s each on 16 vCPUs (AMD EPYC, Intel Xeon).", "HSE06+rVV10 single point in our DFT code, started from r²SCAN+rVV10's, with searches for lower electronic states, 5 runs (80 to 81 atoms): 41 to 87 s each on one H200.", "single points in our DFT code, with searches for lower electronic states, by r²SCAN+rVV10 (80 atoms): 311 s on 16 vCPUs (AMD EPYC).", "HSE06+rVV10 single point in our DFT code, started from r²SCAN+rVV10's, with searches for lower electronic states (1 atoms): 30 s on one H100.", "r²SCAN+rVV10 relaxation of the solid metal in our DFT code (1 atoms): 17 s on 8 vCPUs (AMD EPYC)."]}